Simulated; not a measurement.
{"material": "amorphous Ti₇₅Ta₂₅ oxide", "nominal_atomic_percent": {"O": 68.0, "Ta": 8.0, "Ti": 24.0}, "how_its_cells_were_made": "The learned potential PET-MAD-S 1.6 cooled 6 melts of about 100 atoms (starting temperature 3600 to 4300 K) at 79 to 94 K/ps, with its pressure corrected to DFT's, to 45% of their starting temperature, and then to 300 K in a few ps. VASP, in r²SCAN+rVV10 without spin, then relaxed each glass's atoms and volume at 0 K. Springs kept the hot anions from pairing. So fast a quench leaves more disorder than a real glass has, and the composition may really crystallise or unmix.", "cell": "Number 1 of 6. One cell's values scatter about the glass's.", "atoms_in_the_cell": {"O": 68, "Ta": 8, "Ti": 24}, "structure": {"method": "A learned potential's quench, last relaxed in r²SCAN+rVV10 by our DFT code.", "cubic_cell_side_angstrom": 10.643, "positions_angstrom": {"O": [[5.59, 6.05, 5.08], [5.69, 9.71, 1.42], [3.27, 0.09, 8.64], [0.76, 3.85, 9.49], [9.12, 8.31, 9.28], [3.3, 0.39, 0.95], [2.04, 3.48, 3.28], [8.34, 7.14, 4.42], [7.27, 3.59, 0.19], [9.04, 7.76, 6.62], [2.9, 5.61, 5.25], [4.71, 4.48, 9.81], [0.94, 7.15, 8.36], [3.55, 2.83, 5.84], [0.5, 8.91, 5.23], [3.64, 8.42, 1.58], [9.71, 5.18, 2.2], [4.7, 3.38, 2.58], [1.3, 1.38, 10.03], [9.17, 5.49, 9.93], [5.07, 0.56, 3.63], [9.79, 2.66, 1.02], [2.59, 10.06, 3.5], [0.68, 3.48, 5.39], [4.48, 8.53, 4.75], [6.31, 4.43, 7.94], [7.33, 9.74, 4.43], [1.18, 8.19, 2.25], [2.31, 8.46, 9.98], [2.27, 5.79, 10.04], [2.85, 8.11, 6.95], [7.33, 2.11, 2.56], [7.23, 6.9, 8.38], [2.29, 0.33, 6.14], [10.2, 5.23, 7.48], [5.98, 3.06, 5.13], [9.69, 8.76, 3.15], [7.18, 2.26, 8.06], [6.29, 8.77, 6.72], [0.05, 5.92, 4.67], [8.09, 4.82, 5.75], [0.66, 9.8, 8.13], [7.49, 10.38, 8.78], [1.56, 5.64, 2.22], [7.22, 4.72, 2.9], [5.16, 0.53, 6.42], [6.71, 8.56, 10.29], [0.46, 9.89, 0.08], [4.44, 7.26, 9.78], [4.31, 2.5, 8.59], [8.59, 7.45, 1.27], [10.33, 1.65, 7.05], [10.04, 0.31, 4.52], [0.44, 0.6, 2.19], [2.73, 3.34, 0.51], [9.64, 3.12, 3.62], [9.47, 1.38, 9.33], [2.59, 5.05, 7.8], [5.99, 1.34, 10.35], [8.69, 10.07, 6.69], [2.05, 2.62, 7.79], [4.54, 6.49, 7.51], [0.33, 7.04, 0.28], [8.25, 2.02, 5.88], [6.12, 7.27, 2.57], [8.49, 0.09, 0.84], [6.47, 6.17, 0.09], [3.9, 6.04, 1.49]], "Ta": [[5.4, 7.73, 0.9], [0.39, 4.46, 3.53], [3.18, 4.31, 1.99], [0.75, 9.82, 3.32], [3.62, 1.3, 7.11], [2.94, 3.81, 9.27], [8.95, 8.97, 4.97], [8.28, 3.56, 1.77]], "Ti": [[4.14, 6.91, 5.72], [7.07, 3.49, 6.47], [8.53, 1.0, 7.72], [4.03, 10.18, 2.33], [5.79, 2.26, 3.52], [7.72, 8.73, 7.85], [2.94, 7.04, 8.61], [2.33, 10.44, 10.15], [6.09, 2.94, 9.5], [1.57, 9.39, 6.64], [5.68, 9.76, 5.29], [6.91, 10.42, 0.06], [2.29, 7.12, 1.03], [10.11, 7.09, 2.01], [2.32, 4.07, 6.13], [9.93, 2.0, 5.18], [9.43, 6.0, 6.08], [8.1, 6.92, 10.19], [0.26, 8.57, 9.48], [0.22, 5.61, 9.24], [5.71, 5.94, 8.87], [6.87, 6.21, 3.82], [10.11, 0.89, 0.61], [0.39, 2.21, 8.7]]}}, "density": {"method": "The volume that VASP's r²SCAN+rVV10 gave after the learned potential's quench.", "known_error": "It was 4% from the measured density (root mean square) in 45 oxide glasses and dense films.", "g_per_cm3": 5.08}, "thermal_conductivity": {"method": "Calculated by the harmonic theory of Allen and Feldman, in r²SCAN+rVV10 without spin, by our plane-wave PAW DFT code. That relaxed the cell's atoms again at its volume, to 0.003 eV/Å, and found its force constants by perturbation theory, at 500 eV and Γ. They were interpolated to 4×4×4 wavevectors, with the long-ranged forces of the Born charges. A mode's diffusivity sums its couplings to the others by the heat flux, and we gave that sum's delta function a Gaussian's standard deviation of 1.2 meV, which is four spacings of the lower half of the modes. The modes have Bose–Einstein statistics, and the structure is frozen at every temperature. Anharmonicity, the long free paths of sound waves, any electrons' heat and a film's interfaces are left out.", "known_error": "It usually reads low, and it failed its check on films. For about 55 bulk oxide glasses at room temperature, it gave a median 0.8 of the measured value, and 0.65 to 1.1 for eight in ten. About a quarter of those were measured as diffusivities, which we multiplied by our own heat capacities. For 19 oxide and nitride films the median was 0.8 too, but that range was 0.5 to 1.6, and it predicted the changes between one laboratory's films no better than assuming none. In–Zn and In–Ga–Zn oxides read 0.45 to 0.75, and no oxide of Hf or Zr could be checked. Other temperatures are nearly unchecked, and the cold values can be much lower still, as Si₃N₄'s was at 100 K.", "at_300_k_w_per_m_k": 0.943, "along_x_y_and_z_at_300_k_w_per_m_k": [1.01, 0.952, 0.87], "by_temperature_w_per_m_k": {"100 K": 0.429, "150 K": 0.619, "200 K": 0.76, "250 K": 0.865, "300 K": 0.943, "400 K": 1.04, "500 K": 1.1, "600 K": 1.14}}, "dielectric_response": {"method": "Perturbation theory in r²SCAN+rVV10 by our DFT code, on a shifted 2×2×2 mesh, with the ions' part from the harmonic modes at Γ. One soft mode can dominate that part in a cell.", "known_error": "These weren't themselves checked against measurements. In 356 oxide cells both constants were a median 2% above those of a method in VASP, whose static constant erred by about 25% against measured oxides. That one was 1.6 to 1.8 times too high for five of nine films with much La or Zr, and only 0.4 to 0.6 of the four highest measured constants, those of Nb₂O₅, SrTa₂O₆, LaLuO₃ and a bismuth borate.", "electronic_dielectric_constant": 5.17, "static_dielectric_constant": 21.7, "mean_born_charges_e": {"O": -2.59, "Ta": 6.45, "Ti": 5.2}}, "run_times": ["r²SCAN+rVV10 relaxation, perturbation theory with a field and Allen–Feldman sums in our DFT code (100 atoms): 367 s on 16 vCPUs (AMD EPYC)."]}